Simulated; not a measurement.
{"formula": "RbTmP4O12", "space_group": "P2_1/c", "property": "point defect", "of": {"defect": "Tm vacancy"}, "method": {"name": "HSE06 supercell at one k-point, with the atoms held where r²SCAN left them after a search in PBEsol, and corrected for its size", "program": "VASP 6.6.1, with our DFT code for the band gap and the permittivities, and pydefect 0.10.1 for the correction", "known_error": "This sort of defect wasn't checked systematically, but donors' levels deeper than 0.1 eV were 0.3 eV from measured ones on average, and anion vacancies' 0.5 eV; it binds localised holes less deeply than our study in r²SCAN, by up to 2 eV in the widest gaps."}, "notes": ["Charges from +3 to −3 were calculated, in a supercell of 72 atoms whose images lie 8.8 Å apart. There, at one mean-value k-point, away from Γ, VASP relaxed 80 defect structures with PBEsol, and then, with r²SCAN, the best at each charge that the defect held. A relaxation stops, often at its first step in the second functional, once it is predicted to gain under 4 meV more in the first or 8 meV in the second, and that gain is counted. One that runs out of steps may have up to 50 meV left. The size correction (after Kumagai and Oba) uses a static permittivity of 6.1 to 7.3 by axis.", "The remaining notes are on the crystal's structure and ground state.", "Tm is calculated as trivalent, with its 4f electrons held in the core, so their moment and levels are left out. Its PAW file is pslibrary's, regenerated with an added f projector that was set by agreement with VASP.", "Tm's empty 4f level may really lie below the conduction band, and narrow the gap.", "The gap in r²SCAN is usually too narrow, unless a real 4f level lies inside it."], "caution": "Some of these results are doubtful; see the notes after them.", "structure": {"cell": {"a": 10.199, "b": 8.793, "c": 12.685, "beta": 124.13}, "sites": [["Rb", "4e", 0.2331, 0.0629, 0.0428], ["Tm", "4e", 0.3158, 0.7278, 0.8176], ["P", "4e", 0.0248, 0.0241, 0.2802], ["P", "4e", 0.1985, 0.6128, 0.0247], ["P", "4e", 0.3272, 0.1708, 0.3685], ["P", "4e", 0.3906, 0.0919, 0.7424], ["O", "4e", 0.0364, 0.5508, 0.9011], ["O", "4e", 0.0737, 0.5868, 0.7191], ["O", "4e", 0.1349, 0.5933, 0.3016], ["O", "4e", 0.1555, 0.1571, 0.3455], ["O", "4e", 0.1634, 0.7146, 0.0997], ["O", "4e", 0.269, 0.0469, 0.5967], ["O", "4e", 0.2807, 0.2102, 0.756], ["O", "4e", 0.2973, 0.6727, 0.9818], ["O", "4e", 0.3719, 0.0256, 0.3367], ["O", "4e", 0.4249, 0.5427, 0.325], ["O", "4e", 0.4317, 0.2437, 0.4949], ["O", "4e", 0.4745, 0.6773, 0.7429]], "relaxed_in": "r²SCAN", "starting_structure": "a calculated one from the Materials Project"}, "values": {"host_band_gap_eV": 7.58, "stable_charges": [0, -1, -2, -3], "further_charges_may_be_stable": true, "transition_levels": [{"charges": "0/-1", "above_valence_band_eV": null, "below_conduction_band_eV": null}, {"charges": "-1/-2", "above_valence_band_eV": 2.41, "below_conduction_band_eV": 5.17}, {"charges": "-2/-3", "above_valence_band_eV": 2.62, "below_conduction_band_eV": 4.96}]}, "ground_state": {"method": "r²SCAN", "program": "our DFT code", "energy_above_hull_meV_per_atom": 0, "magnetic_order_without_4f_moments": "none"}, "notes_on_the_results": {"notes": ["VASP then ran HSE06 on three of the defect's structures and on the perfect cell, with the atoms held. Those are the states that were stable in r²SCAN or might become so, and the hybrid hasn't tested any other charge. The valence-band top is the perfect cell's highest level, moved by r²SCAN's step from its k-point to the true top, and the gap of 7.6 eV is HSE06's by our DFT code. The 4f electrons of Tm are held in the core, so any band edge, level or trapping that they would bring is left out.", "As the Fermi level rises through the gap, the defect's charge goes from 0 to −1, then −2, then −3. (0/−1) isn't settled: at a charge of 0, its hole might trap itself in so polar a crystal, and no distortion that would trap it was calculated. (−1/−2) lies 2.41 eV above the valence-band top and 5.17 eV below the conduction-band bottom. (−2/−3) lies 2.62 eV above the valence-band top and 4.96 eV below the conduction-band bottom. It isn't known whether the defect can turn positive.", "Counting from the valence-band top, the study from r²SCAN's energies, in the same gap, has (0/−1) not settled; (−1/−2) unsettled at 1.06 eV; (−2/−3) at 3.87 eV. That study's energy at a charge of −2 isn't plain r²SCAN's, whose self-interaction tends to spread a carrier. The trapped hole's energy is taken from its orbital, as calculated in the same structure without that carrier.", "At a charge of −3, its 8 nearest O (at first 2.25 to 2.39 Å away) move by 0.1 to 0.5 Å outwards. At a charge of −2, with one unpaired electron and 92% of the atoms' spin on two O, its 8 nearest O (at first 2.25 to 2.39 Å away) move by 0.1 to 0.6 Å outwards. At a charge of −1, its 8 nearest O (at first 2.25 to 2.39 Å away) move by up to 0.5 Å outwards, and two O have formed a bond of 1.50 Å.", "At a charge of −1, HSE06 leaves a force of 1.0 eV/Å, net of any in the perfect cell, on an atom, so that state might gain up to some tenths of an eV by relaxing. With self-interaction taken out, the study in r²SCAN traps a hole 3.87 eV from the valence-band top, at a charge of −2. Methods can differ by half an eV or more on such a carrier, even on one structure.", "At a charge of +3, +1 and −1 at least one starting structure didn't settle, or rearranged the whole cell, and is left out. At a charge of −1 or above, the vacancy's holes can bond the anions around it in many ways. So further starting structures brought those anions together, or moved one towards the empty site. The most promising new structures, if any, were also relaxed in r²SCAN, and count where it finds them clearly lower. A still lower one isn't ruled out.", "The charge −2 is stable by only 0.10 eV, which is within this method's error, so it may not be stable at all. HSE06 often makes so wide a gap too narrow, by a few tenths of an eV or, in the widest, by over 2 eV, so levels may lie further from one edge or both than is given, and one just inside the true gap may be missed."]}, "run_times": {"this_property": ["Our DFT code, r²SCAN single point (72 atoms, 18 k-points): 15 s on 16 vCPUs (AMD EPYC).", "Our DFT code, HSE06 single point with band energies (72 atoms, 8 k-points, bands at 1 k-point): 6.5 min on 32 vCPUs (Intel Xeon).", "Our DFT code, r²SCAN single point with band energies (72 atoms, 24 k-points, bands at 4 k-points): 28 s on 16 vCPUs (Intel Xeon).", "Our DFT code, r²SCAN DFPT Γ-point phonons, permittivity and Born charges with their ground state (72 atoms, 18 k-points): 2.2 h on 16 vCPUs (AMD EPYC).", "pydefect, finite-size charge corrections, 97 runs: 1 to 4 s each on 4 vCPUs, summing to 3.6 min.", "Its runs, timed or not, include those on the perfect crystal, and the semilocal search for the defect's structures."]}}